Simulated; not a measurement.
{"material": "amorphous MgAl₂O₄", "defect": "N in place of O", "method": "These results are calculated by density functional theory, in the hybrid HSE06 unless a key names another functional. The film is modelled by 6 periodic cells, with no surface, which were chosen from 8 for a low energy and a wide gap. First the learned potential PET-MAD-S 1.6 quenched them from the melt at about 60 K/ps, with springs to keep hot anions from pairing. r²SCAN then aged each by keeping whichever of over 100 local disturbances lowered it, and r²SCAN+rVV10 relaxed it to zero stress. Plain r²SCAN then relaxed its atoms once more. Each site is a random O atom of a cell. The film only relaxes about the defect, and isn't melted or annealed with it, so an impurity that was there during growth may be bonded otherwise. Our plane-wave PAW DFT code relaxed each charge at fixed volume and spin, first in r²SCAN (500 eV) from distorted starts and from the neighbouring charges' structures, and then in HSE06 (450 eV) from the best of those, at the k-point (¼, ¼, ¼), with Γ too for the band edges. Spin–orbit coupling and zero-point motion are left out. Charged cells have Kumagai and Oba's correction, and vertical levels that of Gake et al., both in our own code, with the film's dielectric constants from perturbation theory in r²SCAN, at Γ in one to three of its cells.", "known_error": "In our tests, mostly on vacancies, H and main-group guests in oxides and nitrides, a site's thermodynamic level in HSE06 moved by 0.05 eV in VASP at the same structures (root mean square), by 0.2 in a cell four times as large, and by 0.2 with 60% more starts, which moved a mean of six sites by 0.1. Most hardly moved, and a few by 1 eV or more. Those starts moved HSE06's vertical levels by 0.4 eV, and formation energies in both HSE06 and r²SCAN by 0.2, apart from two sites in Si₃N₄. Where we compared them, HSE06's gaps of such cells lay from about 1.5 eV under measured ones (SiO₂ and AlN) to about 1 over (Nb₂O₅), so whether a level near an edge is in a real film's gap isn't settled.", "check_against_measurements": "In HSE06, eleven vertical levels in amorphous oxides were 0.9 eV from measured absorption, photoemission and detrapping energies (root mean square), which misses our bar of 0.6, though an absorption also has the attraction that these leave out. The error in a change was 1.2 eV, against 2.1 for predicting none. HSE06's thermodynamic levels in two silicate glasses failed against redox potentials in melts: under 80% of pairs were in order, and changes were worse than predicting none. A melt compensates each charge and these cells don't, and the errors follow the defect's charge, by about 1 eV for each unit.", "definitions": "A level is the Fermi level at which two relaxed charges are equal in energy, whatever barrier lies between them. A vertical level keeps the atoms of its first charge, and has no attraction between electron and hole. Each method's edges are its own highest filled and lowest empty levels of the same cell with nothing added. They can be tail states, and they and the film's own traps can lie on the miscoordinated atoms that a fast quench leaves. U is the level at which a charge gains an electron less that at which it loses one. It is given only at sites where every carrier is on or beside the defect, so its mean needn't be the difference of the mean levels. A carrier counts as spread if under about half of it lies in a sphere of 15 atoms' volume. So small a cell can't hold a shallow, hydrogen-like state. A state with no unpaired electron is spin-restricted. Each method has its own state of each charge, which is the lowest that it found, except that one with a spread carrier has to be 0.7 eV lower to count, and one with a carrier trapped elsewhere 0.5 eV. Charges that weren't tried can be lower, as the film itself can trap further carriers. A bond is any contact within 0.45 Å of the covalent radii's sum that no third atom bridges at over 80°. Formation energies have the Fermi level at the method's own valence edge, and exchange atoms with N₂ molecules and O₂ molecules. They leave out what the glass itself gained, where undoing the defect shows a gain. An atom's spin or share is that in its Voronoi cell.", "charges_tried": ["+1", "0", "−1"], "site": "2 of 6", "place_angstrom": [1.61, 4.31, 2.65], "bonds_of_the_O_that_was_there_in_r2scan": "Al at 1.77, Al at 1.79, Al at 1.89 Å", "the_host_cells_atoms_by_number_of_bonds_in_r2scan": {"Al": {"4": 19, "5": 10, "6": 1}, "Mg": {"4": 4, "5": 9, "6": 2}, "O": {"3": 37, "4": 21, "5": 2}}, "structure_before_relaxing_made_from_the_r2scan_host": {"lattice_angstrom": [[10.56, -0.087, -0.079], [-0.087, 10.398, -0.064], [-0.079, -0.064, 10.537]], "positions_angstrom": {"Al1": [5.94, 4.64, 3.95], "Al2": [5.95, 8.76, 10.22], "Al3": [5.32, 10.09, 2.38], "Al4": [1.57, 4.06, 5.1], "Al5": [8.89, 0.0, 6.68], "Al6": [9.71, 3.0, 6.85], "Al7": [7.87, 10.24, 4.1], "Al8": [3.29, 1.62, 6.0], "Al9": [7.21, 6.09, 9.44], "Al10": [3.18, 3.06, 10.16], "Al11": [3.85, 9.22, 8.39], "Al12": [7.29, 5.31, 6.71], "Al13": [7.19, 7.39, 4.43], "Al14": [5.62, 9.8, 5.71], "Al15": [7.66, 0.69, 9.35], "Al16": [1.58, 4.3, 8.34], "Al17": [3.23, 5.03, 2.87], "Al18": [1.91, 7.24, 1.39], "Al19": [8.94, 4.17, 0.92], "Al20": [9.5, 0.74, 1.58], "Al21": [7.02, 2.3, 2.41], "Al22": [2.99, 9.63, 4.07], "Al23": [2.11, 7.1, 7.51], "Al24": [0.29, 9.25, 0.01], "Al25": [0.28, 5.65, 2.69], "Al26": [8.62, 8.23, 8.34], "Al27": [1.85, 6.88, 4.58], "Al28": [1.07, 2.92, 1.7], "Al29": [1.96, 0.83, 8.61], "Al30": [5.17, 1.2, 8.77], "Mg31": [10.23, 6.02, 9.62], "Mg32": [6.69, 2.31, 6.57], "Mg33": [3.83, 2.1, 2.9], "Mg34": [4.25, 4.38, 7.03], "Mg35": [10.3, 2.08, 9.4], "Mg36": [4.41, 6.1, 9.24], "Mg37": [8.94, 4.28, 4.41], "Mg38": [4.57, 6.79, 5.51], "Mg39": [6.35, 3.65, 9.91], "Mg40": [0.56, 1.37, 4.51], "Mg41": [9.75, 6.82, 6.17], "Mg42": [5.39, 6.77, 1.65], "Mg43": [0.98, 9.42, 6.35], "Mg44": [2.75, 0.15, 0.73], "Mg45": [10.33, 8.89, 3.32], "O46": [0.87, 0.31, 9.89], "O47": [1.13, 6.06, 8.43], "O48": [6.85, 2.01, 8.51], "O49": [5.71, 8.7, 1.39], "O50": [0.41, 5.51, 4.59], "O51": [5.92, 5.77, 0.06], "O52": [4.77, 2.57, 9.85], "O53": [8.52, 5.19, 10.15], "O54": [6.11, 6.34, 3.42], "O55": [0.61, 6.15, 0.96], "O56": [1.29, 9.89, 4.38], "O57": [5.68, 4.97, 5.69], "O58": [5.03, 10.1, 7.43], "O59": [9.62, 1.39, 7.53], "O60": [6.12, 9.73, 3.87], "O61": [10.45, 3.32, 0.46], "O62": [2.68, 2.33, 1.16], "O63": [8.12, 0.9, 2.69], "O64": [4.63, 2.36, 6.94], "O65": [4.52, 8.06, 9.48], "O66": [2.53, 2.45, 4.56], "O67": [10.39, 3.8, 8.21], "O68": [9.96, 8.0, 9.45], "O69": [9.0, 1.08, -0.07], "O70": [9.61, 8.75, 6.77], "O71": [0.25, 1.66, 2.55], "O72": [1.13, 7.42, 6.07], "O73": [-0.03, 3.13, 5.34], "O74": [9.53, 0.26, 4.97], "O75": [7.96, 9.85, 8.13], "O76": [8.36, 6.48, 7.75], "O77": [3.07, 4.66, 9.46], "O78": [8.13, 3.71, 6.42], "O79": [8.14, 6.05, 5.21], "O80": [3.52, 0.34, 9.36], "O81": [7.22, 0.48, 5.85], "O82": [3.3, 7.98, 4.54], "O83": [6.11, 8.03, 5.73], "O84": [5.53, 1.43, 2.25], "O85": [2.94, 5.44, 4.57], "O86": [2.28, 4.03, 6.73], "O87": [1.94, 0.85, 6.87], "O88": [2.26, 8.82, 7.86], "O89": [4.11, 0.25, 5.17], "O90": [1.86, 2.53, 9.07], "O91": [3.5, 10.23, 2.47], "O92": [10.05, 9.51, 1.48], "O93": [7.49, 3.19, 0.99], "O94": [1.05, 7.36, 3.04], "O95": [9.29, 4.79, 2.52], "O96": [6.24, 5.06, 8.22], "O97": [1.91, 8.72, 0.55], "O98": [3.41, 6.4, 1.8], "O99": [7.15, 3.38, 3.81], "O100": [6.13, 0.09, 10.0], "O101": [7.28, 7.84, 9.6], "O102": [3.73, 6.42, 7.29], "O103": [4.6, 3.99, 2.98], "O104": [8.44, 8.5, 3.86], "N105": [1.61, 4.31, 2.65]}}, "gap_in_hse06_ev": 5.35, "gap_in_r2scan_ev": 4.29, "levels": [{"charges": "+1/0", "above_valence_edge_in_hse06_ev": 1.71, "below_conduction_edge_in_hse06_ev": 3.64, "above_valence_edge_in_r2scan_ev": 0.65}, {"charges": "0/−1", "above_valence_edge_in_hse06_ev": 1.57, "below_conduction_edge_in_hse06_ev": 3.78, "above_valence_edge_in_r2scan_ev": 0.86}, {"charges": "+1/−1", "above_valence_edge_in_hse06_ev": 1.64, "below_conduction_edge_in_hse06_ev": 3.71, "above_valence_edge_in_r2scan_ev": 0.76}], "vertical_levels": [{"from_charge": "0", "to_charge": "−1", "above_valence_edge_in_hse06_ev": 3.48, "below_conduction_edge_in_hse06_ev": 1.87}], "u_by_charge_in_hse06_ev": {"0": -0.14}, "states_in_hse06": [{"charge": "+1", "unpaired_electrons": 0, "carriers": "on or beside the defect", "lowest_of_the_charges_tried_at_fermi_levels": "below 1.64 eV", "formation_energy_in_hse06_ev": 3.62, "formation_energy_in_r2scan_ev": 4.59, "correction_included_in_hse06_ev": 0.21, "bonds_of_the_added_N": "O at 1.52, Al at 1.88, Al at 1.88, Al at 1.88 Å", "new_bonds_between_anions": ["O55–N105 at 1.52 Å"], "other_minima": [{"uncorrected_energy_over_this_in_hse06_ev": 1.23, "unpaired_electrons": 2, "carriers": "some trapped elsewhere in the film"}], "unpaired_electrons_tried_in_either_method": [0, 2], "starts": {"HSE06": 2, "r²SCAN": 12}, "largest_force_ev_per_angstrom": 0.031, "relaxed_positions_of_atoms_that_moved_over_0.15_angstrom": {"Al25": [0.23, 5.64, 2.86], "Mg31": [9.96, 5.83, 9.04], "Mg41": [9.67, 6.96, 6.03], "O55": [1.11, 5.68, 1.14], "O76": [8.51, 6.46, 7.69], "O98": [3.57, 6.57, 1.91], "N105": [1.64, 4.64, 2.12]}}, {"charge": "0", "unpaired_electrons": 1, "carriers": "on or beside the defect", "formation_energy_in_hse06_ev": 5.33, "formation_energy_in_r2scan_ev": 5.24, "bonds_of_the_added_N": "Al at 1.83, Al at 1.84, Al at 1.89 Å", "atoms_with_most_spin": [{"atom": "N105", "spin": 0.79}], "unpaired_electrons_tried_in_either_method": [1], "starts": {"HSE06": 2, "r²SCAN": 12}, "largest_force_ev_per_angstrom": 0.042, "relaxed_positions_of_atoms_that_moved_over_0.15_angstrom": {"N105": [1.68, 4.38, 2.5]}}, {"charge": "−1", "unpaired_electrons": 0, "lowest_of_the_charges_tried_at_fermi_levels": "above 1.64 eV", "formation_energy_in_hse06_ev": 6.91, "formation_energy_in_r2scan_ev": 6.1, "correction_included_in_hse06_ev": 0.23, "bonds_of_the_added_N": "Al at 1.80, Al at 1.81, Al at 1.88, Al at 2.01 Å", "unpaired_electrons_tried_in_either_method": [0], "starts": {"HSE06": 1, "r²SCAN": 8}, "largest_force_ev_per_angstrom": 0.016, "relaxed_positions_of_atoms_that_moved_over_0.15_angstrom": {"Al4": [1.46, 4.02, 4.91], "Al30": [5.22, 1.11, 8.95], "Mg34": [4.04, 4.43, 6.58], "Mg36": [4.5, 6.0, 9.12], "O50": [0.33, 5.6, 4.72], "O64": [4.62, 2.51, 6.66], "O85": [3.04, 5.51, 4.67], "O86": [2.13, 4.0, 6.61], "N105": [1.57, 4.25, 2.92]}}]}